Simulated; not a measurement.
{"formula": "Tb2NiMnO6", "space_group": "P2_1/c", "property": "band gap and magnetic moments under pressure", "method": {"name": "r²SCAN+U (U = 2.4 eV on Ni and 1.7 eV on Mn), from cells of slightly less and more volume with the shape and atoms relaxed, at 0 K", "program": "our DFT code", "known_error": "In our tests of r²SCAN on nine mostly stiff crystals without moments, the gap's dE/d ln V was on average 1.0 eV from the measured one and its dE/dP 7 meV per GPa, though a soft crystal's error per GPa can be many times that, and those tests say nothing of a magnet's slopes; none of those tests used our PAW files with 4f in the core."}, "notes": ["With 4f held in the core, the band edges are those of the other electrons, and the real crystal may have a 4f level between them.", "The remaining notes are on the crystal's structure and ground state.", "Tb is calculated as trivalent, with its 4f electrons held in the core, so their moment and levels are left out. Its PAW file is pslibrary's, regenerated with an added f projector that was set by agreement with VASP.", "Tb's filled 4f level can really lie above the anions' bands, and narrow the gap greatly.", "In our tests on oxides, the gap in r²SCAN with a U missed measured ones by 0.5 eV on average, and was about as often too wide as too narrow.", "r²SCAN+U can choose the wrong magnetic order, or give one to a crystal that really has none."], "caution": "Some of these results are doubtful; see the notes after them.", "values": {"gap_slope_with_pressure_meV_per_GPa": 8.1, "gap_slope_with_log_volume_eV": -1.59, "least_direct_gap_slope_with_log_volume_eV": null, "log_moment_slope_with_log_volume": 0.23, "hydrostatic_bulk_modulus_GPa": 196}, "structure": {"cell": {"a": 5.236, "b": 5.545, "c": 9.125, "beta": 124.62}, "sites": [["Tb", "4e", 0.2307, 0.0696, 0.7491], ["Ni", "2a", 0, 0, 0], ["Mn", "2d", 0.5, 0, 0.5], ["O", "4e", 0.1543, 0.1887, 0.4501], ["O", "4e", 0.2613, 0.7093, 0.4458], ["O", "4e", 0.3601, 0.0318, 0.2581]], "relaxed_in": "r²SCAN+U (U = 2.4 eV on Ni and 1.7 eV on Mn)", "starting_structure": "a calculated one from the Materials Project"}, "ground_state": {"method": "r²SCAN+U", "program": "our DFT code", "energy_above_hull_meV_per_atom": 0, "band_gap_eV": 2.09, "magnetic_order_without_4f_moments": "ferromagnetic"}, "notes_on_the_results": {"notes": ["With 2% less and more volume (steps of 0.02 in ln V), and the shape and atoms relaxed, in the same magnetic order, the pressure changes by +4.09 and −3.74 GPa, which is a bulk modulus of 196 GPa. Each 1% of volume changes a by 0.34%, b by 0.33% and c by 0.34%, and the angles too.", "The r²SCAN+U gap changes by +30 meV when squeezed and by −34 meV when stretched, so dE/d ln V is −1.59 eV and dE/dP is 8.1 meV per GPa.", "The least direct gap changes by +53 meV when squeezed and by −67 meV when stretched. Those make no single slope. The squeezed side alone gives a dE/d ln V of −2.63 eV and the stretched side −3.33, and neither counts as a result.", "The integral of the spin density's size, which is 0.53 μB per atom, changes by −0.45% when squeezed and by +0.49% when stretched, so d ln m/d ln V is 0.23. The net moment doesn't change."]}, "run_times": {"this_property": ["Our DFT code, r²SCAN+U relaxation in a fixed cell, 2 runs (20 atoms, 200 k-points, spin-polarised): 5 s (2 steps) and 6 s (4 steps) on one H100 GPU.", "Our DFT code, r²SCAN+U relaxation in a fixed cell, 7 runs (20 atoms, 200 k-points, spin-polarised): from 28 s (1 step) to 66 s (4 steps) on 16 vCPUs, summing to 5.5 min.", "Our DFT code, r²SCAN+U single point with band energies, 2 runs (20 atoms, 200 k-points, spin-polarised): 17 s (bands at 56 k-points) and 18 s (bands at 71 k-points) on 16 vCPUs (AMD EPYC).", "Our DFT code, r²SCAN+U single point with band energies (20 atoms, 200 k-points, bands at 71 k-points, spin-polarised): 4 s on one H100 GPU.", "Together these used 97 vCPU-minutes and 14 s of an H100."]}}